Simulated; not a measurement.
{"formula": "C14H22Cd2N6O12", "space_group": "P-1", "property": "one free layer's structure and bands, and the energy to peel it off the crystal", "method": {"name": "r²SCAN+rVV10, with HSE06 for the gap that is marked so", "program": "dft", "known_error": "In our tests its exfoliation energies lay within the wide scatter of measurements for three crystals and 35% under the one measurement for a fourth, the gaps of 11 monolayers were on average a fifth narrower than tunnelling spectra give on a substrate (which itself narrows them), and the ionisation energies of three dichalcogenides were within 0.15 eV of the usual values on a substrate, so that with the narrow gaps their affinities came out 0.4 to 0.6 eV too large, while wide-gap BN's ionisation energy was 1.5 eV too small. Those tests were all without HSE06."}, "notes": ["Energies are for each Å² that the layer has in the crystal.", "The layers touch through hydrogen atoms and may be held by hydrogen bonds, which hold none of the crystals in our tests.", "Here k is in the reciprocal vectors of the layer's cell.", "The layer's values leave out spin–orbit coupling.", "The shortest contact between the crystal's layers is O–H.", "The layer was relaxed with about 14 Å of vacuum between its images, keeping its symmetry, and wasn't tested for distortions or unstable vibrations.", "The space group and the ground state are the bulk crystal's, as are the sizes of the errors in the later notes, though their warnings about the method hold for the layer too.", "The remaining notes are on the crystal's structure and ground state.", "The gap in r²SCAN+rVV10 is typically 20 to 30% too narrow, by our tests."], "caution": "Some of these results are doubtful; see the notes after them.", "structure": {"free_layer": {"layer_group_in_its_standard_setting": "p-1", "cell": {"a": 7.69, "b": 10.905, "gamma": 81.47}, "columns": ["element", "x", "y", "height_Å"], "atoms": [["Cd", 0.5598, 0.0041, -1.834], ["Cd", 0.4402, 0.9959, 1.834], ["C", 0.7962, 0.7365, -2.692], ["C", 0.8344, 0.6194, -2.182], ["C", 0.2189, 0.0049, -0.97], ["C", 0.6727, 0.7383, -0.743], ["C", 0.0253, 0.0277, -0.653], ["C", 0.5839, 0.4584, -0.215], ["C", 0.7507, 0.5172, -0.048], ["C", 0.2493, 0.4828, 0.048], ["C", 0.4161, 0.5416, 0.215], ["C", 0.9747, 0.9723, 0.653], ["C", 0.3273, 0.2617, 0.743], ["C", 0.7811, 0.9951, 0.97], ["C", 0.1656, 0.3805, 2.182], ["C", 0.2038, 0.2635, 2.692], ["O", 0.7291, 0.3062, -3.229], ["O", 0.7453, 0.1051, -3.133], ["O", 0.5253, 0.2228, -2.217], ["O", 0.0685, 0.3039, -2.095], ["O", 0.268, 0.0476, -2.059], ["O", 0.3294, 0.9448, -0.176], ["O", 0.6706, 0.0552, 0.176], ["O", 0.732, 0.9524, 2.059], ["O", 0.9315, 0.6961, 2.095], ["O", 0.4747, 0.7772, 2.217], ["O", 0.2547, 0.8949, 3.133], ["O", 0.2709, 0.6938, 3.229], ["N", 0.6675, 0.214, -2.868], ["N", 0.6943, 0.8102, -1.785], ["N", 0.7553, 0.6226, -0.947], ["N", 0.2447, 0.3774, 0.947], ["N", 0.3057, 0.1898, 1.785], ["N", 0.3324, 0.786, 2.868], ["H", 0.8347, 0.7724, -3.632], ["H", 0.9671, 0.2966, -2.649], ["H", 0.9095, 0.5355, -2.565], ["H", 0.15, 0.2297, -2.297], ["H", 0.9583, 0.9929, -1.505], ["H", 0.5734, 0.4287, -1.253], ["H", 0.2355, 0.4491, -0.969], ["H", 0.9854, 0.1283, -0.68], ["H", 0.3966, 0.6261, -0.391], ["H", 0.8657, 0.4495, -0.285], ["H", 0.4014, 0.2343, -0.151], ["H", 0.5986, 0.7657, 0.151], ["H", 0.1343, 0.5505, 0.285], ["H", 0.6034, 0.3739, 0.391], ["H", 0.0146, 0.8717, 0.68], ["H", 0.7645, 0.5509, 0.969], ["H", 0.4266, 0.5713, 1.253], ["H", 0.0417, 0.0071, 1.505], ["H", 0.85, 0.7703, 2.297], ["H", 0.0905, 0.4645, 2.565], ["H", 0.0329, 0.7034, 2.649], ["H", 0.1653, 0.2276, 3.632]], "relaxed_in": "r²SCAN+rVV10"}, "bulk_crystal": {"cell": {"a": 7.528, "b": 7.725, "c": 9.6, "alpha": 82.01, "beta": 83.66, "gamma": 70.46}, "sites": [["Cd", "2i", 0.2162, 0.365, 0.1067], ["C", "2i", -0.0067, 0.7662, 0.4578], ["C", "2i", 0.0818, 0.9493, 0.0451], ["C", "2i", 0.1079, 0.6949, 0.6669], ["C", "2i", 0.1239, 0.7436, 0.0661], ["C", "2i", 0.1408, 0.2655, 0.4437], ["C", "2i", 0.3311, 0.7552, 0.4676], ["C", "2i", 0.4729, 0.5693, 0.4351], ["O", "2i", 0.013, 0.6713, 0.0265], ["O", "2i", 0.2705, 0.6437, 0.1273], ["O", "2i", 0.3291, 0.0734, 0.7533], ["O", "2i", 0.3694, 0.3584, 0.8921], ["O", "2i", 0.3995, 0.0353, 0.1541], ["O", "2i", 0.4686, 0.7757, 0.7907], ["N", "2i", 0.0674, 0.3106, 0.3135], ["N", "2i", 0.1496, 0.741, 0.5296], ["N", "2i", 0.4647, 0.9389, 0.796], ["H", "2i", 0.0092, 0.1954, 0.6542], ["H", "2i", 0.0547, 0.9979, 0.1498], ["H", "2i", 0.2062, 0.6669, 0.7474], ["H", "2i", 0.2105, 0.9772, 0.0015], ["H", "2i", 0.2833, 0.258, 0.4576], ["H", "2i", 0.3033, 0.85, 0.371], ["H", "2i", 0.3842, 0.8175, 0.5422], ["H", "2i", 0.3567, 0.2614, 0.8424], ["H", "2i", 0.4169, 0.5127, 0.3582], ["H", "2i", 0.4021, 0.402, 0.6178], ["H", "2i", 0.5057, 0.341, 0.8872]], "relaxed_in": "r²SCAN+rVV10", "starting_structure": "a measured one from the Crystallography Open Database"}}, "values": {"exfoliation_energy_meV_per_Å2": null, "exfoliation_energy_without_relaxing_the_layer_meV_per_Å2": 58.2, "layer_band_gap_eV": null, "layer_spacing_in_the_crystal_Å": 5.87, "shortest_contact_between_layers_Å": 1.72}, "ground_state": {"method": "r²SCAN+rVV10", "program": "dft", "energy_above_hull_meV_per_atom": 285, "magnetic_order": "none"}, "notes_on_the_results": {"notes": ["As the free layer relaxes it breaks or forms bonds (Cd–O goes from 2.25 to 5.46 Å), so it's no longer the crystal's layer. The state of the free layer is in doubt, since its cell was still changing at our limit on its steps. So the relaxed layer's figures are unreliable, and none is given as a value. Its structure is given as its runs left it.", "The layer changes its shape when it's freed, with atoms moving by up to 4.2 Å.", "The layer's gap comes out indirect, with its valence top at a point near k = (0.23, 0.06) and its conduction bottom at k = (0.5, 0.5), but by under 0.1 eV, too little for the method to settle.", "In HSE06, by the DFT code, at the same positions and without spin–orbit coupling, the layer's gap is 5.12 eV, direct or nearly so. The nitrate ion also absorbs light near 4.1 eV, by an excitation within the ion, which a band gap leaves out (in water at 303 nm: Holliman et al., 2017, Sci. Rep. 7, 11105). The crystal's gap in HSE06 is 4.66 eV."]}, "run_times": {"this_property": ["r²SCAN+rVV10 single point, 5 runs (56 atoms): from 10 s (30 k-points) to 18 s (6 k-points, cell with vacuum) on 16 vCPUs (AMD EPYC), summing to 68 s.", "r²SCAN+rVV10 relaxation in a fixed cell, 12 runs (56 atoms, 6 k-points, cell with vacuum): from 23 s (8 steps) to 2.1 min (32 steps) on 16 vCPUs (AMD EPYC), summing to 11 min.", "r²SCAN+rVV10 single point with band energies, 2 runs (56 atoms, 9 k-points, cell with vacuum): 71 s (bands at 54 k-points) and 96 s (bands at 44 k-points) on 16 vCPUs (AMD EPYC).", "HSE06 single point with band energies (56 atoms, 4 k-points, bands at 3 k-points, cell with vacuum): 64 s on 32 vCPUs (AMD EPYC).", "HSE06 single point with band energies (56 atoms, 12 k-points, bands at 3 k-points): 32 s on 16 vCPUs (AMD EPYC).", "Together these used 4.7 vCPU-hours."]}}